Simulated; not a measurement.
{"formula": "Ra2SrSe3", "space_group": "P-3m1", "property": "point defect", "of": {"defect": "La on Ra's site"}, "method": {"name": "r²SCAN+rVV10 supercell at one k-point, searched from several starting structures in PBEsol, corrected for its size, and set against HSE06's band edges", "program": "VASP 6.6.1, with our DFT code for the band edges and the permittivity, and pydefect 0.10.1 for the correction", "known_error": "Twenty donors' levels were 0.15 eV from measured ones on average, but the seven deeper than 0.1 eV were 0.4 off and the worst 1.4; formation energies were 0.5 eV off for Schottky and Frenkel pairs, nearly all in halides, and a like calculation of neutral oxygen vacancies was 0.8 eV off."}, "notes": ["Charges from +1 to −1 were calculated, in a supercell of 54 atoms whose images lie 14.0 Å apart. There, at one mean-value k-point, away from Γ, VASP relaxed nine defect structures with PBEsol, and then, with r²SCAN+rVV10, the best at each charge that the defect held. A relaxation stops, often at its first step in the second functional, once it is predicted to gain under 4 meV more in the first or 8 meV in the second, and that gain is counted. One that runs out of steps may have up to 50 meV left. The size correction (after Kumagai and Oba) uses a static permittivity of 11.4 to 11.6 by axis.", "The remaining notes are on the crystal's structure and ground state.", "Nearly all the compounds of Ra from which the hull is built are copies of like elements' compounds, so a missing competing phase is likelier than usual.", "The gap in r²SCAN+rVV10 is typically 20 to 30% too narrow, by our tests.", "With spin–orbit coupling a gap in r²SCAN+rVV10 is usually too narrow, so it needn't be nearer the real one than the gap without."], "caution": "Some of these results are doubtful; see the notes after them.", "values": {"host_band_gap_eV": 2.96, "stable_charges": [1, 0], "further_charges_may_be_stable": true, "transition_levels": [{"charges": "+1/0", "above_valence_band_eV": null, "below_conduction_band_eV": null}], "formation_energy_with_fermi_level_at_valence_band_top_eV": {"+1": -2.27, "0": null}, "formation_energy_with_fermi_level_in_mid_gap_eV": -0.79, "growth_for_these_energies": {"favours_the_defect": "most", "chemical_potentials_from_elements_at_0_K_eV": {"La": -0.05, "Ra": 0.0}, "in_equilibrium_with": ["the phases into which the crystal would decompose, in its place", "solid RaSe (structure by analogy)", "solid LaSe from the Materials Project"]}, "unpaired_electrons": {"+1": 0, "0": 1}}, "structure": {"cell": {"a": 4.67, "c": 11.512}, "sites": [["Ra", "2d", "1/3", "2/3", 0.3243], ["Sr", "1a", 0, 0, 0], ["Se", "1b", 0, 0, 0.5], ["Se", "2d", "1/3", "2/3", 0.8514]], "relaxed_in": "r²SCAN+rVV10", "starting_structure": "a guess, made by putting other elements into another crystal's structure, with its cell estimated from like compounds, by learned potentials and a fit to DFT's volumes"}, "ground_state": {"method": "r²SCAN+rVV10", "program": "our DFT code", "energy_above_hull_meV_per_atom": 22, "magnetic_order": "none"}, "notes_on_the_results": {"notes": ["Aligned by the mean electrostatic potential, HSE06's valence-band top lies 0.33 eV below r²SCAN+rVV10's, and its conduction-band bottom 0.17 eV above r²SCAN+rVV10's, whose gap is 2.46 eV with the supercell's settings. These values leave out spin–orbit coupling, which narrows the ground state's gap by 0.14 eV. Unless it is said below, a deep level stays put while those edges move, so its depth changes by that edge's shift.", "It isn't known whether the defect can turn negative.", "At a charge of +1, it has 6 Se at 3.08 to 3.11 Å, where Ra had 6 Se at 3.37 Å. At a charge of 0 the defect has the localised electron. 95% of its orbital is on one La. The La's 6 bonds to Se, of 3.08 to 3.11 Å, lengthen by between 0.10 and 0.21 Å.", "These energies put the crystal 22 meV per atom above its competing phases of other formulas, which is within the functional's error, so it is taken as level with them, which narrows the chemical potentials' range or fixes them.", "Where La has a partly filled d or f shell, its levels are less sure, since r²SCAN misplaces such a shell. At a charge of −1 the extra electrons spread widely from each of the search's usual starting structures that settled in PBEsol, whose conduction band lies too low. So three distorted starting structures were relaxed again at a k-point where that band lies 0.29 eV higher. None gave a settled structure with those electrons localised in the gap. A DX centre isn't ruled out.", "These further numbers aren't settled. The distortion that traps the electron costs 0.68 eV, so that its light would peak at 2.23 eV.", "At a charge of 0 the electron settles on La, whose empty 4f levels r²SCAN puts too low, so that charge's energy and levels aren't settled.", "These numbers aren't settled, and are only for information. With the Fermi level at the valence-band top, the formation energy came out at 0.64 eV at a charge of 0. A localised carrier's energy is from an orbital of the distorted cell without it, and moves with its band edge from r²SCAN to HSE06. Counted from the valence-band top, the runs put the level (+1/0) at 2.90 eV.", "With the Fermi level less than 2.27 eV above the valence-band top its energy is below zero, so it would form until it had pushed the Fermi level back.", "Only the nearest neighbours are listed, so longer bonds may be left out. HSE06 often makes so wide a gap too narrow, by a few tenths of an eV or, in the widest, by over 2 eV, so levels may lie further from one edge or both than is given, and one just inside the true gap may be missed. The edges' error also passes into the formation energies of charged states, and of those with a shallow or localised carrier."]}, "run_times": {"this_property": ["Our DFT code, r²SCAN single point, 2 runs (6 atoms): 9 s (50 k-points) and 15 s (243 k-points) on 4 vCPUs (Intel Xeon).", "Our DFT code, r²SCAN single point with band energies, 3 runs (6 atoms): from 8 s (72 k-points, bands at 4 k-points) to 17 s (50 k-points, bands at 52 k-points) on 4 vCPUs (Intel Xeon), summing to 38 s.", "Our DFT code, HSE06 single point with band energies (6 atoms, 50 k-points, bands at 1 k-point): 1.7 min on 16 vCPUs (Intel Xeon).", "Our DFT code, r²SCAN DFPT Γ-point phonons, permittivity and Born charges with their ground state (6 atoms, 72 k-points, 72-point k-mesh for the field's response in a reduced basis, 400-point k-mesh for the sum of the electric susceptibility): 3.1 min on 16 vCPUs (Intel Xeon).", "pydefect, finite-size charge corrections, 11 runs: 2 to 3 s each on 4 vCPUs (AMD EPYC), summing to 30 s.", "Its runs, timed or not, include those on the perfect crystal, and any on an element, but not those behind its hull of competing phases."]}}